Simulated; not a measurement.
{"formula": "CdZnGe2P4", "space_group": "I-4", "property": "large polarons", "method": {"name": "r²SCAN, by Fröhlich's model and Feynman's solution of it, from the band masses, the Born charges and the vibrations at Γ", "program": "dft", "known_error": "In our tests on six simple semiconductors and halides, the electrons' coupling lay within 20% of the value that follows from measurements in five (listed by Devreese, arXiv:cond-mat/0004497) and was half of it in CuCl (whose measured phonon we took from memory), and holes, edges of d or f bands and compounds of Pb, Bi or Po weren't tested."}, "notes": ["Masses are in electron masses, at the polar phonons' energy from each band edge, and α is the Fröhlich coupling. The model leaves out short-range forces, which can trap a carrier whatever its α.", "Here k is in the reciprocal vectors of the cell that is given.", "The remaining notes are on the crystal's structure and ground state.", "The gap in r²SCAN is typically 20 to 30% too narrow, by our tests."], "caution": "Some of these results are doubtful; see the notes after them.", "structure": {"cell": {"a": 5.594, "c": 10.817}, "sites": [["Cd", "2a", 0, 0, 0], ["Zn", "2c", 0, 0.5, 0.25], ["Ge", "2b", 0, 0, 0.5], ["Ge", "2d", 0, 0.5, 0.75], ["P", "8g", 0.2311, 0.2379, 0.6302]], "relaxed_in": "r²SCAN", "starting_structure": "a calculated one from the Open Quantum Materials Database"}, "values": {"electron_frohlich_coupling": 0.133, "electron_polaron_binding_meV": 5.6, "electron_polaron_mass_m_e": 0.26, "hole_frohlich_coupling": 0.185, "hole_polaron_binding_meV": 7.9, "hole_polaron_mass_m_e": 0.46, "mean_longitudinal_polar_phonon_meV": 42}, "ground_state": {"method": "r²SCAN", "program": "dft", "energy_above_hull_meV_per_atom": 12, "magnetic_order": "none"}, "notes_on_the_results": {"notes": ["ε∞ is 10.80 and ε₀ is 12.8, and 1/ε∞ − 1/ε₀, as a mean over directions, is 0.0145. The longitudinal polar modes that screen most lie between 38 and 49 meV.", "Electrons, at the zone-boundary point k = (0.5, 0.5, 0): the conductivity mass is 0.26, and α uses ⟨√m⟩² = 0.26. Summed over the polar modes, α is 0.13, and with a mean phonon of 42 meV the length √(ħ/2mω) is 18.7 Å. The polaron is bound by 5.6 meV, and its mass is 0.26. Another valley at Γ, 0.06 eV further from the gap, is left out.", "Holes, at Γ: the conductivity mass is 0.45, and α uses ⟨√m⟩² = 0.50. Summed over the polar modes, α is 0.19, and with a mean phonon of 42 meV the length √(ħ/2mω) is 13.5 Å. The polaron is bound by 7.9 meV, and its mass is 0.46. By direction and band, the masses run from about 0.13 to 1.3 or more, so one mass stands for them only roughly.", "Each band within 0.12 eV of an edge is calculated out to 0.4 Å⁻¹ from it, and interpolated smoothly between the calculated directions. The conductivity mass is from the carriers' mean squared speed in those bands, by Boltzmann's weights. Their kT is set to two fifths of the phonons' energy, so that a parabolic band's current would be carried at that energy.", "For the coupling and the range of masses, a band is taken as a parabola in each direction, which understates α and the polaron's mass where it flattens further out. Where it doesn't reach the phonons' energy, the parabola is fitted where it comes nearest to that, and is rough. In the coupling, a split-off band counts by its Boltzmann factor at 300 K, or is left out if it's over 0.04 eV away and flat in some direction. A polaron's mass is the conductivity mass times the factor that Feynman's whole solution gives for the ellipsoid that best fits its band.", "With so narrow a calculated gap, ε∞ and a light band's mass can be far off, and the polarons' values with them."]}, "run_times": {"this_property": ["r²SCAN DFPT Γ-point phonons, permittivity and Born charges with their ground state (8 atoms, 128 k-points, 9×9×9 k-mesh for the density and further k-points of its own for the field's response): 1.7 min on 16 vCPUs (AMD EPYC).", "r²SCAN single point with band energies, 5 runs (8 atoms, 4×4×4 k-mesh): from 7 s (bands at 3 k-points) to 43 s (bands at 169 k-points) on 4 vCPUs, summing to 88 s.", "Together these used 33 vCPU-minutes."]}}